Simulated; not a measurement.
{"formula": "BaAlGe", "space_group": "P2_13", "property": "magnetic ground state among collinear orders", "method": {"name": "r²SCAN", "program": "dft", "known_error": "On metals with no moment on V to Ni or in an f shell in our tests, it told rightly whether a magnet has a net moment or is an antiferromagnet in 4 of 7, gave moments to 7 of 18 that have no magnetic order, and made weak magnets' moments several times too large. Its competing phases and elements may have used any of our builds. Put on one zero, their energies agreed within 0.13 meV per atom in nine of ten, but about one magnetic run in fifty ended in another state."}, "notes": ["The moments are spins alone, and a site's is that within a sphere whose radius is about 0.4 of its atom's shortest bond."], "caution": "Some of these results are doubtful; see the notes after them.", "values": {"magnetic_order": "antiferromagnetic", "kind_of_order_is_decided_in_this_method": true, "net_moment_μB_per_formula_unit": 0.0, "site_moments_μB": {"Ba": [0.06, -0.06, 0.01, -0.01], "Al": [0.11, -0.11]}, "list_of_orders": [{"order": "the ground state's order", "energy_meV_per_magnetic_atom": -11.3}, {"order": "no moments", "energy_meV_per_magnetic_atom": 0}]}, "structure": {"cell": {"a": 7.018}, "sites": [["Ba", "4a", 0.1057, 0.1057, 0.1057], ["Al", "4a", 0.4109, 0.4109, 0.4109], ["Ge", "4a", 0.8241, 0.8241, 0.8241]], "relaxed_in": "r²SCAN", "starting_structure": "a calculated one from the Alexandria database"}, "ground_state": {"method": "r²SCAN", "program": "dft", "energy_above_hull_meV_per_atom": 84}, "notes_on_the_results": {"notes": ["By their coarse meshes of k-points, the list's energies can be several meV off.", "The crystal lies 84 meV per atom above another structure of this formula, one built by analogy with a form of BaGaGe, in space group P6_3/mmc.", "Another structure of this formula, one from the Materials Project in space group P-6m2, lies 82 meV per atom below the crystal.", "Spins are parallel out to 3.71 Å, and opposed in 1/3 of the Al–Ba pairs at 3.88 Å and in none of the Ba–Ba pairs at 4.31 Å. Only some starts reach its moments, and DFT often gives such a metal moments that the real one lacks, so this one's may not be real.", "This is the lowest state found from seven collinear starts. The list's distances and energies, per magnetic atom, are from rougher runs with fewer k-points, on the structure relaxed from parallel spins. With the two compared states relaxed and with the full k-points, this state lies 13.8 meV per magnetic atom below the state without moments. The atoms that count as magnetic here are half of the Ba and all of the Al.", "In its magnetic order, a distortion strains the crystal by up to 0.4% and shifts atoms by up to 0.02 Å, which is averaged out in the structure that is given."]}}